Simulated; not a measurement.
{"material": "amorphous SiO₂/largely crystalline HfO₂ with an oxide layer of 75% Zr and 25% Ta", "family": "dipole layers between amorphous silica and largely crystalline hafnia", "design": {"dopant": "Zr", "codopant": "Ta", "share": 25}, "added_cations_1e14_per_cm2": {"Ta": 1.81, "Zr": 5.44}, "method": "Learned potentials made this structure. NEP89 quenched the two films, and PET-MAD relaxed them, and then, with every mass set to 25 u, melted the middle of the stack at 5000 K, held it at 3200 K for 4.5 ps, cooled it to 1400 K in 9 ps and then to 100 K, and relaxed it. r²SCAN at 500 eV (PAW, Γ point, dipole correction) then relaxed it for up to 12 steps, towards 0.12 eV/Å. Atoms tagged 0 stayed where the potentials put them, and those tagged 2 moved as one body. The undoped stacks' and crystalline oxides' values were calculated beforehand in the DFT code, with the same PAW files. A threshold shift is the vacuum step of a blank, which is the same stack with a layer of HfO₂, less this stack's.", "check_against_measurements": "This method missed its check: for six elements, differences between mean shifts were 0.32 V off, where 0.25 was allowed and predicting no change gives 0.44. That supports a large change's direction, and not its size. The other quantities are unchecked. No measured shift was compared for Zr.", "limits": "There is no silicon channel, gate metal or fixed charge, and the layer was put at the interface by hand. The potentials have no explicit long-range electrostatics. PET-MAD's energies favour large dipoles more than r²SCAN's do, so it probably exaggerates differences between layers. The slab's free faces can set its gap. The melt's height is fixed by an assumed volume for each oxide, which the added thickness mostly repeats.", "note": "This is one small glass. Its step scatters from glass to glass by 0.6 to 1.2 V, depending on the layer, so only the mean of many is a prediction. A state's shares are as the DFT code divides it among the atoms, and another division would give other shares.", "zero_of_the_shifts": "The blank only adds HfO₂ to HfO₂, which should shift nothing, yet its vacuum step lies 0.26 ± 0.05 V from that of the stack with no layer, for an unknown cause. So the zero of these shifts is unsure by about that much, and those from the blank were mostly more negative than the measured ones. This layer's mean shift is negative from the blank and positive from the stack with no layer, so the calculation doesn't show which way it moves a threshold.", "threshold_shift_of_all_cells_V": {"mean": -0.126, "standard_error": 0.059, "cells": 127, "mean_from_the_stack_with_no_layer": 0.139}, "r2SCAN": {"vacuum_step_hafnia_less_silica_eV": -1.294, "slab_gap_eV": 4.065, "highest_filled_state_shares": {"Si": 0.0, "O": 0.95, "Hf": 0.05, "Ta": 0.0, "Zr": 0.0}, "lowest_empty_state_shares": {"Si": 0.01, "O": 0.34, "Hf": 0.09, "Ta": 0.44, "Zr": 0.12}, "threshold_shift_V": -0.332, "largest_force_left_eV_per_angstrom": 0.115, "dopants": {"Ta": {"effective_coordination_number": 4.84, "oxygen_bond_angstrom": 1.93, "share_of_its_oxygens_on_Si": 0.2, "share_of_its_oxygens_on_Hf": 0.6}, "Zr": {"effective_coordination_number": 5.04, "oxygen_bond_angstrom": 2.054, "share_of_its_oxygens_on_Si": 0.21, "share_of_its_oxygens_on_Hf": 0.67}}, "Si_O_Si_bridges": 44, "oxygens_on_one_Si": 8, "O_O_bonds": 0}, "structure_from_the_learned_potentials": {"cell_angstrom": [10.5, 10.5, 29.0], "elements": "Si Si O O Si O O Si O Si Si Si O O O O Si Si O O O O Si O O O O O Si O Si O O O O O Si O Si O Si O O O O O O O O O Si O Si Si Si Si O Si O O O O O Si Si O O O O O O Si O O O O O O Hf O O O O O Hf O O Hf O Hf O O Hf O O O Hf Hf O Hf Hf O O Hf O O O O Hf Hf O Hf Hf Hf O O O O Hf O O O O O O O Hf O Hf Hf O O Hf O O O O Hf Hf Hf O Hf O O O O O Ta Zr Zr O O O O Zr O O O O O Zr Zr Ta O O O O Zr O", "tags": "1001111011100101110100101010010110101001110001111110100011100001001110101122122121122222211111211212222112122221212111122211111121222121212111221111111111111111111111111", "positions_angstrom": [[8.309, 4.752, 13.331], [10.06, 7.42, 6.154], [2.42, 7.739, 7.292], [3.748, 8.022, 9.57], [0.414, 10.172, 13.266], [0.768, 3.425, 9.424], [6.229, 4.786, 10.423], [6.4, 3.985, 6.7], [5.878, 10.193, 10.669], [2.648, 1.104, 11.844], [8.54, 2.63, 11.268], [7.18, 6.887, 5.848], [9.618, 8.591, 7.206], [4.189, 0.8, 12.257], [2.889, 2.609, 8.216], [0.645, 9.251, 9.384], [0.913, 3.319, 11.045], [7.52, 4.768, 9.451], [6.654, 5.325, 5.758], [0.982, 4.642, 11.977], [2.307, 5.9, 5.497], [6.117, 7.909, 5.117], [4.775, 4.751, 11.129], [0.992, 3.598, 6.69], [3.95, 4.112, 9.907], [8.722, 7.001, 5.288], [10.046, 7.328, 10.643], [6.251, 1.048, 8.264], [8.091, 9.01, 7.57], [4.881, 3.946, 12.527], [3.432, 8.661, 8.142], [2.199, 0.382, 10.472], [7.003, 3.757, 15.688], [0.709, 1.144, 8.138], [8.548, 3.73, 10.108], [4.889, 4.062, 7.27], [8.63, 6.786, 11.114], [2.571, 5.163, 7.971], [4.986, 8.916, 5.742], [1.93, 7.878, 11.395], [1.53, 0.046, 9.036], [1.717, 0.604, 13.062], [0.806, 8.001, 5.25], [0.138, 6.085, 6.915], [6.625, 2.439, 6.119], [7.809, 3.275, 12.67], [7.776, 1.353, 10.622], [7.698, 7.775, 11.982], [10.124, 2.398, 11.577], [8.061, 6.265, 9.681], [3.501, 7.645, 11.114], [2.778, 10.134, 8.135], [0.555, 8.52, 10.826], [1.266, 2.675, 8.025], [3.678, 4.028, 8.336], [6.469, 0.862, 6.639], [4.087, 6.185, 11.442], [5.18, 10.0, 12.129], [10.048, 4.44, 17.206], [7.447, 4.266, 7.9], [7.717, 10.283, 6.583], [4.834, 8.659, 7.348], [3.55, 8.438, 5.055], [6.936, 0.337, 9.63], [1.484, 5.181, 6.745], [7.299, 7.582, 7.333], [2.313, 2.627, 11.508], [7.872, 9.618, 9.067], [9.707, 0.452, 14.028], [5.354, 0.035, 5.714], [4.321, 8.638, 12.073], [2.321, 7.546, 5.678], [7.978, 7.847, 20.251], [5.204, 9.722, 17.72], [3.619, 4.368, 23.894], [6.065, 7.863, 23.941], [4.527, 2.86, 17.75], [6.384, 6.111, 22.129], [7.501, 0.863, 22.409], [5.139, 7.916, 19.615], [3.664, 6.108, 21.933], [9.457, 4.35, 14.483], [10.48, 6.458, 18.983], [8.918, 9.61, 21.932], [7.502, 4.362, 22.415], [8.872, 7.863, 23.89], [3.618, 0.864, 23.884], [2.253, 7.86, 22.411], [6.06, 0.858, 23.934], [1.166, 0.671, 18.477], [7.684, 0.845, 20.319], [2.596, 7.864, 20.297], [8.775, 9.734, 19.708], [9.844, 1.233, 19.052], [8.866, 0.865, 23.886], [10.043, 4.087, 19.825], [4.015, 6.186, 19.855], [10.166, 6.11, 23.518], [0.081, 9.914, 16.914], [2.253, 4.362, 22.415], [4.918, 9.608, 23.513], [6.383, 2.613, 22.127], [1.138, 9.611, 22.131], [5.446, 10.226, 15.777], [2.382, 0.826, 20.194], [6.063, 4.358, 23.945], [7.35, 6.041, 18.18], [8.912, 2.616, 21.933], [4.915, 6.109, 23.521], [2.25, 0.863, 22.413], [3.663, 2.619, 21.934], [8.678, 5.955, 19.762], [7.504, 7.86, 22.414], [3.745, 2.632, 19.722], [1.134, 6.11, 22.124], [2.574, 9.598, 18.241], [6.178, 8.191, 15.81], [7.71, 3.199, 17.996], [8.601, 2.637, 19.816], [8.87, 4.368, 23.891], [3.666, 9.608, 21.928], [1.133, 2.611, 22.124], [4.892, 1.018, 19.864], [7.123, 5.713, 13.903], [2.481, 4.372, 20.293], [5.024, 4.457, 19.555], [5.508, 3.43, 14.344], [7.373, 0.411, 15.85], [10.165, 9.61, 23.52], [6.392, 7.946, 17.87], [0.815, 7.858, 23.941], [0.809, 0.863, 23.942], [4.915, 2.611, 23.52], [8.67, 8.588, 14.873], [0.813, 4.359, 23.941], [7.58, 4.365, 20.371], [3.622, 7.862, 23.883], [4.054, 9.777, 19.684], [10.164, 2.611, 23.518], [5.899, 4.416, 17.631], [9.601, 1.784, 16.233], [1.097, 4.557, 18.658], [6.389, 9.609, 22.121], [8.912, 6.113, 21.932], [0.875, 9.03, 14.3], [6.12, 9.75, 13.462], [8.025, 9.142, 17.944], [8.83, 3.406, 16.354], [1.182, 4.633, 13.95], [2.013, 9.465, 15.837], [2.017, 4.481, 16.668], [1.837, 7.637, 16.681], [4.904, 6.259, 17.516], [2.107, 0.934, 16.52], [7.129, 7.89, 13.927], [9.005, 5.556, 12.136], [3.786, 9.414, 15.102], [4.52, 4.467, 15.683], [4.794, 1.76, 15.159], [1.981, 2.628, 18.411], [3.136, 6.076, 16.316], [3.022, 2.678, 16.277], [9.105, 10.273, 15.714], [2.369, 6.071, 14.453], [2.546, 6.097, 18.47], [2.233, 3.113, 14.441], [10.414, 9.574, 11.87], [1.345, 7.916, 18.707], [0.223, 9.378, 19.512]]}, "structure_after_r2SCAN": {"cell_angstrom": [10.5, 10.5, 29.0], "elements": "Si Si O O Si O O Si O Si Si Si O O O O Si Si O O O O Si O O O O O Si O Si O O O O O Si O Si O Si O O O O O O O O O Si O Si Si Si Si O Si O O O O O Si Si O O O O O O Si O O O O O O Hf O O O O O Hf O O Hf O Hf O O Hf O O O Hf Hf O Hf Hf O O Hf O O O O Hf Hf O Hf Hf Hf O O O O Hf O O O O O O O Hf O Hf Hf O O Hf O O O O Hf Hf Hf O Hf O O O O O Ta Zr Zr O O O O Zr O O O O O Zr Zr Ta O O O O Zr O", "tags": "1001111011100101110100101010010110101001110001111110100011100001001110101122122121122222211111211212222112122221212111122211111121222121212111221111111111111111111111111", "positions_angstrom": [[8.235, 4.772, 13.231], [10.06, 7.42, 6.154], [2.42, 7.739, 7.292], [3.753, 8.026, 9.564], [0.204, 10.155, 13.097], [0.708, 3.437, 9.384], [6.199, 5.002, 10.339], [6.4, 3.985, 6.7], [5.765, 10.233, 10.6], [2.512, 1.09, 11.828], [8.462, 2.612, 11.253], [7.18, 6.887, 5.848], [9.618, 8.591, 7.206], [4.051, 0.774, 12.23], [2.889, 2.609, 8.216], [0.652, 9.178, 9.256], [0.828, 3.328, 11.004], [7.515, 4.816, 9.416], [6.654, 5.325, 5.758], [0.914, 4.671, 11.889], [2.307, 5.9, 5.497], [6.117, 7.909, 5.117], [4.762, 4.825, 11.047], [0.992, 3.598, 6.69], [3.965, 4.081, 9.887], [8.722, 7.001, 5.288], [10.098, 7.292, 10.667], [6.251, 1.048, 8.264], [8.091, 9.01, 7.57], [4.878, 3.955, 12.38], [3.432, 8.661, 8.142], [2.094, 0.323, 10.471], [6.983, 3.758, 15.409], [0.709, 1.144, 8.138], [8.437, 3.699, 10.093], [4.889, 4.062, 7.27], [8.634, 6.803, 11.031], [2.571, 5.163, 7.971], [4.986, 8.916, 5.742], [1.916, 7.994, 11.378], [1.502, 0.018, 9.0], [1.558, 0.598, 13.052], [0.806, 8.001, 5.25], [0.138, 6.085, 6.915], [6.625, 2.439, 6.119], [7.698, 3.28, 12.622], [7.734, 1.306, 10.637], [7.684, 7.809, 11.851], [10.047, 2.414, 11.555], [8.161, 6.277, 9.568], [3.464, 7.671, 11.102], [2.778, 10.134, 8.135], [0.536, 8.548, 10.737], [1.266, 2.675, 8.025], [3.678, 4.028, 8.336], [6.469, 0.862, 6.639], [3.984, 6.187, 11.406], [5.101, 10.031, 12.066], [9.973, 4.389, 16.918], [7.447, 4.266, 7.9], [7.717, 10.283, 6.583], [4.834, 8.659, 7.348], [3.55, 8.438, 5.055], [6.903, 0.322, 9.619], [1.484, 5.181, 6.745], [7.299, 7.582, 7.333], [2.218, 2.604, 11.429], [7.84, 9.598, 9.07], [9.517, 0.366, 13.911], [5.354, 0.035, 5.714], [4.352, 8.604, 12.063], [2.321, 7.546, 5.678], [7.835, 8.023, 19.758], [5.216, 9.817, 17.505], [3.504, 4.53, 23.501], [5.949, 8.025, 23.549], [4.476, 2.955, 17.456], [6.269, 6.273, 21.737], [7.386, 1.025, 22.017], [5.059, 8.027, 19.35], [3.548, 6.27, 21.541], [9.421, 4.354, 14.314], [10.396, 6.606, 18.501], [8.803, 9.772, 21.54], [7.386, 4.524, 22.023], [8.757, 8.025, 23.498], [3.503, 1.026, 23.492], [2.137, 8.022, 22.019], [5.944, 1.02, 23.542], [1.104, 0.81, 18.092], [7.598, 1.005, 19.935], [2.478, 8.002, 19.893], [8.749, 9.92, 19.355], [9.798, 1.347, 18.767], [8.75, 1.027, 23.493], [9.976, 4.285, 19.486], [3.904, 6.321, 19.468], [10.051, 6.273, 23.126], [0.112, 9.89, 16.666], [2.137, 4.524, 22.023], [4.802, 9.771, 23.12], [6.268, 2.775, 21.735], [1.023, 9.774, 21.739], [5.382, 10.318, 15.544], [2.27, 1.011, 19.817], [5.948, 4.52, 23.552], [7.34, 6.138, 17.808], [8.796, 2.778, 21.541], [4.8, 6.271, 23.128], [2.134, 1.025, 22.021], [3.547, 2.781, 21.542], [8.646, 6.084, 19.382], [7.389, 8.023, 22.022], [3.658, 2.754, 19.375], [1.018, 6.272, 21.732], [2.539, 9.766, 17.875], [6.104, 8.247, 15.626], [7.617, 3.252, 17.692], [8.554, 2.784, 19.467], [8.755, 4.53, 23.498], [3.55, 9.77, 21.536], [1.017, 2.773, 21.731], [4.783, 1.145, 19.556], [7.069, 5.772, 13.775], [2.376, 4.538, 19.906], [4.931, 4.582, 19.242], [5.479, 3.425, 14.152], [7.272, 0.562, 15.63], [10.05, 9.772, 23.128], [6.378, 8.039, 17.677], [0.699, 8.021, 23.548], [0.693, 1.025, 23.55], [4.799, 2.773, 23.128], [8.583, 8.545, 14.755], [0.698, 4.521, 23.549], [7.504, 4.519, 19.979], [3.506, 8.024, 23.491], [3.975, 9.89, 19.336], [10.048, 2.774, 23.126], [5.852, 4.516, 17.358], [9.576, 1.709, 16.087], [1.023, 4.722, 18.272], [6.273, 9.772, 21.729], [8.796, 6.275, 21.54], [0.728, 8.92, 13.984], [6.093, 9.86, 13.359], [8.083, 9.338, 17.495], [8.786, 3.335, 16.07], [1.224, 4.749, 13.847], [1.926, 9.627, 15.387], [1.886, 4.682, 16.195], [1.859, 7.8, 16.273], [4.874, 6.4, 17.29], [2.008, 1.078, 16.144], [7.04, 7.91, 13.779], [8.924, 5.534, 12.017], [3.756, 9.449, 14.859], [4.53, 4.558, 15.469], [4.702, 1.793, 14.971], [1.91, 2.798, 18.004], [3.157, 6.262, 15.972], [2.955, 2.813, 16.0], [8.928, 10.206, 15.67], [2.507, 6.181, 14.096], [2.463, 6.242, 18.056], [2.323, 3.207, 14.118], [10.3, 9.689, 11.625], [1.252, 8.094, 18.252], [0.168, 9.506, 19.197]]}, "run_times": ["melt and quench of 2 cells with the learned potential PET-MAD, 64 runs (169 atoms): 3,575 to 5,745 s each on 4 vCPUs (AMD EPYC).", "r²SCAN relaxation, 128 runs (169 atoms): 101 to 1,097 s each on 16 vCPUs (AMD EPYC, Intel Xeon).", "HSE06 single point, 4 runs (169 atoms): 649 to 826 s each on 16 vCPUs (AMD EPYC, Intel Xeon)."]}